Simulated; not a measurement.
{"conductor": "W (bcc)", "boundary": "Σ9 (7 7 10)/(-1 -1 14)[1-10] asymmetric tilt boundary", "disorientation_deg": 38.9, "series": ["The resistance of grain boundaries in W (bcc): the misorientation of the (114) twin, on other planes through [1-10]", "The resistance of the Σ9 (7 7 10)/(-1 -1 14)[1-10] asymmetric tilt boundary in cubic conductors"], "method": "Landauer transmission at zero bias between two semi-infinite perfect crystals, from plane-wave PAW DFT in our DFT code, in r²SCAN, PBEsol, LAK (the meta-GGA of Lebeda, Aschebrock and Kümmel) and PBEsol+SOC (with spin–orbit coupling), all on one structure. The junction's potential comes from a slab of 218 atoms, with about 15 Å or more of each crystal, k-points that span 38 Å or more, a Gaussian smearing of 0.1 eV and no search for lower electronic states. Each crystal's potential comes from a bulk run of its own. The plane waves fade out smoothly around 330 eV in r²SCAN, 330 eV in PBEsol, 570 eV in LAK and 330 eV in PBEsol+SOC. The conductance per area, G, is averaged over the electrons' energies at 300 K, with the atoms at rest, and is summed over 402 inequivalent k-points in r²SCAN, which the program refined. With G₁ and G₂ the perfect crystals' ballistic conductances, the specific resistance is 1/G − (1/G₁ + 1/G₂)/2, a formula that takes the arriving electrons' directions to be randomised. 1 fΩ m² is 10⁻¹⁵ Ω m². In r²SCAN, PBEsol, LAK and PBEsol+SOC we left out the program's second self-consistent run, at 300 K and on refined k-points.", "structure_found_by": "The clean boundary is flat, ordered and at 0 K. 971 trials on interatomic potentials, ranked by the learned potential PET-MAD, proposed its forms. r²SCAN relaxed the best in a periodic bicrystal, whose boundaries are about 13 Å apart, and this is the lowest that ended soundly, or the simplest that ties with it. It was then set between two perfect crystals at r²SCAN's lattice, which were held at the offset of that bicrystal's grains, and r²SCAN relaxed the 19 Å between them again, in a slab with about 7 Å or more of each.", "tests": "On 15 ordered grain boundaries in 11 conductors, 25 Å of each crystal in the slab changed the resistance by at most 0.5%. Relaxing a region about 10 Å thicker around each of those boundaries changed its resistance by at most 2%. As a second code, SIESTA with TBtrans repeated 200 of our smaller ordered boundaries in PBEsol, on the same structures and by the same formula. Of those, 95 had a guest, and 183 were drawn at random. It gave no result on 2 more. Our DFT code's whole resistance differed from SIESTA's by a median 1.3%, and by at most 20%.", "lab_check": "This method missed its lab check. As a share of what measured polycrystals show for each boundary crossed, which is itself uncertain by up to twofold, the median resistance of clean coincidence boundaries was about 90% in Al, 20% in Cu and 20% in Ni. Against less certain measurements it was about 50% in Au and 80% in Mo. Aluminium's coherent twin resisted 9 times as much as in its one measurement, in each of two programs. Earlier studies by this method missed too, as real boundaries in bulk metals resisted more than the calculated ones.", "doubts": ["Some of these results are doubtful; see the notes after them."], "results": {"r²SCAN": {"specific_resistance_fOhm_m2": 1.74, "conductance_per_fOhm_m2": 0.3442, "perfect_crystal's_ballistic_conductance_per_fOhm_m2": {"lower grain": 0.841, "upper grain": 0.882}, "percent_of_channels_reflected": {"lower grain": 59.1, "upper grain": 61.0}, "percent_that_must_reflect_for_want_of_a_channel_at_the_same_wavevector_of_this_cell": {"lower grain": 6.0, "upper grain": 10.0}, "program's_estimate_of_the_k_sum's_error_in_the_conductance_percent": 0.7}, "PBEsol": {"specific_resistance_fOhm_m2": 1.58, "conductance_per_fOhm_m2": 0.3788, "perfect_crystal's_ballistic_conductance_per_fOhm_m2": {"lower grain": 0.927, "upper grain": 0.963}, "percent_of_channels_reflected": {"lower grain": 59.1, "upper grain": 60.7}, "percent_that_must_reflect_for_want_of_a_channel_at_the_same_wavevector_of_this_cell": {"lower grain": 7.0, "upper grain": 10.0}, "program's_estimate_of_the_k_sum's_error_in_the_conductance_percent": 0.7}, "LAK": {"specific_resistance_fOhm_m2": 2.03, "conductance_per_fOhm_m2": 0.2981, "perfect_crystal's_ballistic_conductance_per_fOhm_m2": {"lower grain": 0.733, "upper grain": 0.78}, "percent_of_channels_reflected": {"lower grain": 59.3, "upper grain": 61.8}, "percent_that_must_reflect_for_want_of_a_channel_at_the_same_wavevector_of_this_cell": {"lower grain": 5.0, "upper grain": 11.0}, "program's_estimate_of_the_k_sum's_error_in_the_conductance_percent": 0.7}, "PBEsol+SOC": {"specific_resistance_fOhm_m2": 1.81, "conductance_per_fOhm_m2": 0.3274, "perfect_crystal's_ballistic_conductance_per_fOhm_m2": {"lower grain": 0.787, "upper grain": 0.815}, "percent_of_channels_reflected": {"lower grain": 58.4, "upper grain": 59.8}, "percent_that_must_reflect_for_want_of_a_channel_at_the_same_wavevector_of_this_cell": {"lower grain": 7.0, "upper grain": 10.0}, "program's_estimate_of_the_k_sum's_error_in_the_conductance_percent": 0.7}}, "range_across_methods_as_percent_of_their_mean": 25.1, "resistivity_that_one_such_boundary_across_a_line_every_10_nm_would_add_uOhm_cm": {"r²SCAN": 17.4, "PBEsol": 15.8, "LAK": 20.3, "PBEsol+SOC": 18.1}, "copper_calculated_likewise": {"boundary": "Σ5 (210)[001] symmetric tilt boundary", "specific_resistance_fOhm_m2": {"r²SCAN": 0.142, "PBEsol": 0.14, "LAK": 0.146}, "this_boundary's_over_that": {"r²SCAN": 12, "PBEsol": 11, "LAK": 14}}, "the_boundary": {"about": "In r²SCAN, for the clean boundary in the periodic bicrystal. A bond joins atoms within 3.83 Å. An atom is disturbed if its neighbours lie, as a root mean square, over a tenth of the shortest bond from their places in either grain.", "lattice_constants_A": [3.169, 3.169, 3.169], "energy_J_m2": 2.905, "excess_volume_A3_per_A2": 0.35, "repeat's_area_A2": 70.7, "the_boundary's_plane_is": "no mirror or glide plane", "disturbed_atoms_per_nm2": 32.6, "net_bonds_missing_per_nm2": 17.0, "shortest_distances_A": {"bicrystal": {"W–W": 2.48}, "bulk": {"W–W": 2.74}}}, "its_electrons": {"method": "r²SCAN", "percent_reflected_at_0.15_eV_below_the_Fermi_level_at_it_and_0.15_eV_above": [59, 60, 62], "least_and_most_Bader_charge_e": {"between_the_crystals": {"W": [-0.27, 0.29]}, "in_the_lower_crystal": {"W": 0.01}}}, "structure": {"repeat_in_the_plane_A": [[4.4816, 0.0, 0.0], [0.0, 15.7655, 0.0]], "lower_crystal": {"fills_the_heights_below_A": 3.491, "vectors_A": [[-4.4816, 0.0, 0.0], [0.0, -15.7655, 0.0], [2.2408, -6.5292, 0.2252]], "atoms_A": [["W", 1.12, 3.265, 6.306]]}, "atoms_between_A": [["W", 1.12, 2.792, 3.609], ["W", 3.361, 12.029, 3.826], ["W", 1.12, 5.494, 4.061], ["W", 3.361, 14.742, 4.278], ["W", 1.12, 8.196, 4.51], ["W", 3.361, 1.68, 4.74], ["W", 1.12, 10.906, 4.939], ["W", 3.361, 4.376, 5.186], ["W", 1.12, 13.629, 5.393], ["W", 3.361, 7.073, 5.633], ["W", 1.12, 0.574, 5.853], ["W", 3.361, 9.785, 6.068], ["W", 1.12, 3.265, 6.332], ["W", 3.361, 12.504, 6.495], ["W", 1.12, 5.967, 6.769], ["W", 3.361, 15.234, 6.987], ["W", 1.12, 8.666, 7.192], ["W", 3.361, 2.161, 7.462], ["W", 1.12, 11.377, 7.628], ["W", 3.361, 4.848, 7.902], ["W", 1.12, 14.124, 8.073], ["W", 3.361, 7.562, 8.346], ["W", 1.12, 1.064, 8.617], ["W", 3.361, 10.252, 8.759], ["W", 1.12, 3.731, 9.023], ["W", 3.361, 12.969, 9.14], ["W", 1.12, 6.451, 9.486], ["W", 3.361, 15.733, 9.684], ["W", 1.12, 9.148, 9.906], ["W", 1.12, 11.864, 10.268], ["W", 3.361, 2.603, 10.287], ["W", 3.361, 5.349, 10.543], ["W", 1.12, 14.595, 10.771], ["W", 3.361, 8.013, 11.026], ["W", 1.12, 1.474, 11.456], ["W", 3.361, 10.755, 11.482], ["W", 3.361, 13.419, 11.656], ["W", 1.12, 4.224, 11.639], ["W", 1.12, 6.831, 12.363], ["W", 3.361, 0.173, 12.473], ["W", 1.12, 9.678, 12.533], ["W", 1.12, 12.326, 12.906], ["W", 3.361, 4.407, 13.103], ["W", 3.361, 8.629, 13.587], ["W", 1.12, 15.542, 13.949], ["W", 3.361, 13.322, 14.136], ["W", 3.361, 2.061, 14.248], ["W", 1.12, 4.253, 14.518], ["W", 3.361, 6.369, 14.828], ["W", 1.12, 8.563, 15.062], ["W", 3.361, 10.855, 15.132], ["W", 1.12, 13.146, 15.536], ["W", 3.361, 15.439, 15.654], ["W", 1.12, 1.837, 15.82], ["W", 3.361, 4.044, 16.15], ["W", 1.12, 6.258, 16.367], ["W", 3.361, 8.497, 16.594], ["W", 1.12, 10.716, 16.754], ["W", 3.361, 12.955, 17.043], ["W", 1.12, 15.213, 17.229], ["W", 3.361, 1.666, 17.444], ["W", 1.12, 3.877, 17.693], ["W", 3.361, 6.106, 17.943], ["W", 1.12, 8.344, 18.168], ["W", 3.361, 10.569, 18.366], ["W", 1.12, 12.805, 18.601], ["W", 3.361, 15.041, 18.812], ["W", 1.12, 1.508, 19.022], ["W", 3.361, 3.722, 19.282], ["W", 1.12, 5.955, 19.498], ["W", 3.361, 8.19, 19.732], ["W", 1.12, 10.421, 19.931], ["W", 3.361, 12.648, 20.171], ["W", 1.12, 14.881, 20.382], ["W", 3.361, 1.342, 20.612], ["W", 1.12, 3.565, 20.84], ["W", 3.361, 5.798, 21.08], ["W", 1.12, 8.033, 21.301], ["W", 3.361, 10.265, 21.521], ["W", 1.12, 12.494, 21.747], ["W", 3.361, 14.722, 21.97], ["W", 1.12, 1.185, 22.194], ["W", 3.361, 3.409, 22.427], ["W", 1.12, 5.642, 22.652]], "upper_crystal": {"fills_the_heights_above_A": 22.758, "vectors_A": [[4.4816, 0.0, 0.0], [0.0, 15.7655, 0.0], [-2.2408, 2.2295, 0.2252]], "atoms_A": [["W", -1.12, 8.192, 19.717]]}}, "notes_on_the_results": {"doubts": ["In the transmission's longer slab r²SCAN leaves a force of 0.14 eV/Å on a relaxed atom."]}, "run_times": ["r²SCAN relaxation between two leads, in our DFT code (146 atoms): 21 s on one H100.", "r²SCAN transmission in our DFT code (218 atoms): 442 s on one H100.", "PBEsol transmission in our DFT code (218 atoms): 348 s on one H100.", "LAK transmission in our DFT code (218 atoms): 385 s on one H100.", "PBEsol+SOC transmission in our DFT code (218 atoms): 2,068 s on one H100."]}